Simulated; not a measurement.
{"formula": "Na4SnS4", "space_group": "P-42_1c", "property": "second-order optical susceptibility", "method": {"name": "r²SCAN perturbation theory to third order, for the electrons at low frequency with the ions held", "program": "The DFT code, with our own scripts for the figures over directions", "known_error": "In our tests on 17 crystals with gaps over 1.5 eV in r²SCAN, a main entry was typically 15% from the one measured with infrared light and at worst 3 times it, in NaNO₂, and small entries were far rougher."}, "notes": ["The response has local fields but no excitons, and keeps r²SCAN's own gap, which is about 2.6 eV on its k-mesh, though a mesh can miss the band edges.", "d is half of χ⁽²⁾, in Voigt's notation with x, y and z along a, b and c. Symmetry, and Kleinman's at low frequency, gives the entries that aren't listed, and all change sign in the inverted crystal.", "A powder's d is Kurtz and Perry's root mean square over orientations, which ignores phase matching. The largest d is a size, without its sign.", "Miller's ratio is the powder's d over the cube of the mean linear susceptibility.", "The values leave out spin–orbit coupling.", "The remaining notes are on the crystal's structure and ground state.", "The gap in r²SCAN is typically 20 to 30% too narrow, by our tests."], "structure": {"cell": {"a": 7.827, "c": 6.965}, "sites": [["Na", "8e", 0.0925, 0.303, 0.4702], ["Sn", "2a", 0, 0, 0], ["S", "8e", 0.0943, 0.7605, 0.8107]], "relaxed_in": "r²SCAN", "starting_structure": "a calculated one from the Materials Project"}, "values": {"powder_d_pm_per_V": 4.21, "largest_d_with_pump_and_harmonic_polarised_alike_pm_per_V": 5.75, "light_polarised_for_that_d": "at θ = 55° from z and φ = 45° from x", "d_pm_per_V": {"d14": 4.98}, "refractive_indices_for_light_polarised": {"across c": 1.961, "along c": 1.934}, "miller_ratio_pm_per_V": 0.19}, "ground_state": {"method": "r²SCAN", "program": "dft", "energy_above_hull_meV_per_atom": 0, "magnetic_order": "none"}, "run_times": {"this_property": ["r²SCAN DFPT Raman tensors and χ⁽²⁾ with their ground state (18 atoms, 36 k-points, further k-points of its own for the field's response): 83 s on 16 vCPUs (AMD EPYC)."]}}